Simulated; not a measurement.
{"formula": "Ba4P2O", "space_group": "Cmce", "property": "band gap", "method": {"name": "HSE06, without phonons or spin–orbit coupling, but for the values that name the coupling", "program": "dft", "known_error": "In our tests on 150 semiconductors to which it gave 1 to 4 eV, HSE06 missed the measured gap by 0.3 eV on average, and was up to about 1 eV too narrow in ionic ones."}, "notes": ["Coordinates of k are in the reciprocal axes of the conventional cell."], "structure": {"cell": {"a": 7.13, "b": 16.552, "c": 7.447}, "sites": [["Ba", "8e", 0.25, 0.0178, 0.25], ["Ba", "8f", 0, 0.1763, 0.9414], ["P", "8f", 0, 0.1351, 0.5214], ["O", "4a", 0, 0, 0]], "relaxed_in": "r²SCAN+rVV10", "starting_structure": "a calculated one from the Materials Project"}, "values": {"band_gap_eV": 1.59, "gap_type": "direct", "valence_top_at": "zone-boundary point k = (0, 1, 0)", "conduction_bottom_at": "zone-boundary point k = (0, 1, 0)", "least_direct_gap_eV": 1.59, "band_gap_with_spin_orbit_eV": 1.59}, "ground_state": {"method": "r²SCAN+rVV10", "program": "dft", "energy_above_hull_meV_per_atom": 0, "band_gap_eV": 1.2, "magnetic_order": "none"}, "notes_on_the_results": {"notes": ["Spin–orbit coupling doesn't change the gap in r²SCAN on this structure, and so is taken not to change HSE06's."]}, "run_times": {"this_property": ["HSE06 single point with band energies (14 atoms, 36 k-points, bands at 1 k-point): 84 s on 16 vCPUs (AMD EPYC).", "r²SCAN single point, 2 runs (14 atoms): 8 s (24 k-points) and 13 s (96 k-points) on 4 vCPUs (AMD EPYC).", "r²SCAN single point with band energies (14 atoms, 24 k-points, bands at 51 k-points): 7 s on 16 vCPUs (AMD EPYC).", "r²SCAN single point with band energies (14 atoms, 24 k-points, bands at 11 k-points): 7 s on 4 vCPUs (AMD EPYC).", "r²SCAN+SOC single point with band energies (14 atoms, 24 k-points, with a search for the band edges): 7.3 min on 16 vCPUs (Intel Xeon).", "Together these used 2.4 vCPU-hours.", "Of these, the runs added for a study of the band edges with spin–orbit coupling used 2.0 vCPU-hours."]}}